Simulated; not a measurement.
{"formula": "CaPbLa2O6", "space_group": "R3", "property": "band gap", "method": {"name": "HSE06, without phonons or spin–orbit coupling, but for the values that name the coupling", "program": "dft", "known_error": "In our tests on 150 semiconductors to which it gave 1 to 4 eV, HSE06 missed the measured gap by 0.3 eV on average, and was up to about 1 eV too narrow in ionic ones."}, "notes": ["The change that spin–orbit coupling makes to the gap is from HSE06 made self-consistent with it.", "Coordinates of k are in the reciprocal axes of the conventional cell."], "values": {"band_gap_eV": 3.78, "gap_type": "indirect", "valence_top_at": "zone-boundary point k = (0.5, 0, 0.5)", "conduction_bottom_at": "Γ", "least_direct_gap_eV": 4.15, "least_direct_gap_at": "Γ", "band_gap_with_spin_orbit_eV": 3.79, "least_direct_gap_with_spin_orbit_eV": 4.13}, "structure": {"cell": {"a": 5.99, "c": 14.969}, "sites": [["Ca", "3a", 0, 0, 0], ["Pb", "3a", 0, 0, 0.4961], ["La", "3a", 0, 0, 0.2722], ["La", "3a", 0, 0, 0.7702], ["O", "9b", 0.0598, 0.3449, 0.5638], ["O", "9b", 0.0675, 0.6957, 0.0663]], "relaxed_in": "r²SCAN", "starting_structure": "a calculated one from the Alexandria database"}, "ground_state": {"method": "r²SCAN", "program": "dft", "energy_above_hull_meV_per_atom": 41, "band_gap_eV": 2.84, "band_gap_with_spin_orbit_eV": 2.85, "magnetic_order": "none"}, "run_times": {"this_property": ["HSE06 single point (10 atoms, 4×4×4 k-mesh): 22 s on 16 vCPUs (Intel Xeon).", "HSE06 single point with band energies (10 atoms, 3×3×3 k-mesh, bands at 1 k-point): 21 s on 16 vCPUs (Intel Xeon).", "HSE06+SOC single point with band energies (10 atoms, 3×3×3 k-mesh, bands at 1 k-point): 1.7 min on 16 vCPUs (Intel Xeon).", "Together these used 38 vCPU-minutes."]}}